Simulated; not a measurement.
{"formula": "NaTlMgCl6", "space_group": "P-31c", "property": "spin–orbit splittings at the band edges", "method": {"name": "r²SCAN with spin–orbit coupling", "program": "dft", "known_error": "In our tests on 11 semiconductors with no atom heavier than tellurium, r²SCAN's split-off energies were typically 5% under the measured ones (in Carrier and Wei, arXiv:cond-mat/0403409), while its gaps are usually too narrow, and its spin splittings have had only one test against measurement (Sakano et al., arXiv:1205.3005)."}, "notes": ["The bands, and so the gap, were made self-consistent with spin–orbit coupling, with no atom moved.", "The crystal has an inversion, which with time reversal keeps every level twofold, so no band's spins are split.", "Coordinates of k are in the reciprocal axes of the conventional cell.", "The remaining notes are on the crystal's structure and ground state.", "The gap of a halide in r²SCAN+rVV10 is typically 25 to 35% too narrow, by our tests."], "structure": {"cell": {"a": 6.503, "c": 12.1}, "sites": [["Na", "2b", 0, 0, 0], ["Tl", "2c", "1/3", "2/3", 0.25], ["Mg", "2d", "2/3", "1/3", 0.25], ["Cl", "12i", 0.0121, 0.361, 0.6306]], "relaxed_in": "r²SCAN+rVV10", "starting_structure": "a calculated one from the Alexandria database"}, "values": {"r²SCAN_gap_without_the_coupling_eV": 2.89, "r²SCAN_gap_with_the_coupling_eV": 2.9, "valence_top_at": "near k = (0.17, 0.17, 0.5)", "conduction_bottom_at": "Γ", "valence_spin_splitting_meV": 0, "valence_spin_splitting_coefficient_α_eV_Å": 0, "conduction_spin_splitting_meV": 0, "conduction_spin_splitting_coefficient_α_eV_Å": 0}, "ground_state": {"method": "r²SCAN+rVV10", "program": "dft", "energy_above_hull_meV_per_atom": 0, "magnetic_order": "none"}, "notes_on_the_results": {"notes": ["Without the coupling, neither edge is a threefold level that lies clear of the other bands, so no split-off energy is given."]}, "run_times": {"this_property": ["r²SCAN single point, 2 runs (18 atoms): 11 s (32 k-points) and 18 s (108 k-points) on 4 vCPUs (Intel Xeon).", "r²SCAN single point with band energies, 2 runs (18 atoms, 32 k-points): 8 s (bands at 30 k-points) and 8 s (bands at 28 k-points) on 16 vCPUs.", "r²SCAN+SOC single point with band energies (18 atoms, 32 k-points, with a search for the band edges over many further k-points): 18 s on 16 vCPUs (Intel Xeon).", "Together these used 11 vCPU-minutes."]}}